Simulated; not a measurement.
{"formula": "Zn9GaAl2", "space_group": "P4/mmm", "property": "plasma frequency and Fermi velocity", "method": {"name": "r²SCAN", "program": "The DFT code and BoltzTraP2 26.3.1", "known_error": "In our tests on 28 metals, its plasma frequencies missed the measured ones by 13% in the median and were mostly too high, most of all in the magnets Fe and FeSn, at 1.7 and 2.6 times the measured."}, "notes": ["BoltzTraP2 interpolated the bands from 5100 irreducible k-points. The sums over the Fermi surface are at 300 K, without spin–orbit coupling. The plasma frequency is Drude's, unscreened. All electrons are taken to have one mean free path λ, which isn't calculated. Correlations that make electrons heavier are left out."], "values": {"plasma_frequency_eV": 10.67, "rms_fermi_velocity_1e5_m_per_s": 15.2, "resistivity_times_mean_free_path_1e-16_ohm_m2": 6.77, "lowest_plasma_frequency_eV": 10.14, "highest_plasma_frequency_eV": 10.93, "resistivity_times_mean_free_path_along_best_axis_1e-16_ohm_m2": 6.48, "resistivity_times_mean_free_path_along_worst_axis_1e-16_ohm_m2": 7.43}, "structure": {"cell": {"a": 3.906, "c": 11.735}, "sites": [["Zn", "1a", 0, 0, 0], ["Zn", "2e", 0, 0.5, 0.5], ["Zn", "2g", 0, 0, 0.3339], ["Zn", "4i", 0, 0.5, 0.1687], ["Ga", "1c", 0.5, 0.5, 0], ["Al", "2h", 0.5, 0.5, 0.3345]], "relaxed_in": "r²SCAN", "starting_structure": "a calculated one from the Alexandria database"}, "ground_state": {"method": "r²SCAN", "program": "dft", "energy_above_hull_meV_per_atom": 48, "magnetic_order": "none"}, "notes_on_the_results": {"notes": ["The plasma frequency is 10.93 eV in the ab plane and 10.14 along c, with a root mean square of 10.67. On their own k-mesh, these sums have 0.28 states per eV and atom at the Fermi level.", "The resistivity times λ is 6.48 × 10⁻¹⁶ Ω m² in the ab plane and 7.43 along c, with a harmonic mean of 6.77."]}, "run_times": {"this_property": ["r²SCAN single point with band energies (12 atoms, 256 k-points, bands at 56 k-points): 18 s on 4 vCPUs (AMD EPYC).", "r²SCAN single point with band energies, 20 runs (12 atoms, 256 k-points): from 11 s (bands at 300 k-points) to 20 s (bands at 612 k-points) on 16 vCPUs, summing to 5.1 min.", "BoltzTraP2, band interpolation and Boltzmann transport, 5 runs (12 atoms, 12 bands): from 18 s (126 irreducible k-points) to 39 s (1,836 irreducible k-points) on 4 vCPUs (AMD EPYC), summing to 2.0 min.", "BoltzTraP2, band interpolation and Boltzmann transport (12 atoms, 12 bands, 5,100 irreducible k-points): 2.5 min on 32 vCPUs (AMD EPYC).", "Together these used 2.8 vCPU-hours."]}}